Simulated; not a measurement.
{"fragment": "SiClN(C(CH3)(NCH3))(CH3)", "formula": "SiC4H9N2Cl", "face": "IrSi(011)", "about": "Part of a network of reactions for the thermal atomic layer deposition of IrSi on itself. The slab was cut from the crystal at rev-vdW-DF2's lattice (a = 5.556, b = 3.295, c = 6.265 Å), and is 7.4 Å thick, with its lowest 50% of atoms held and Si outermost. In rev-vdW-DF2 it had the lowest surface energy, by only 1 to 3%, of 38 endings of 9 low-index faces that aren't polar, each in its smallest cell, at chemical potentials midway between those of the film's equilibria with its two neighbouring solids. In rev-vdW-DF2's tests of this slab with Cl, CO and an adatom, a finer k-mesh than the energies' moved an energy of adsorption by up to 0.03 eV (1.6%), and more held layers by 0.07 eV (4.1%), where the percentages are of those energies' mean size.", "method": "Plane-wave PAW DFT. rev-vdW-DF2 made the structures and vibrations, from starts that learned potentials proposed, and r²SCAN+rVV10, optB88-vdW and RPBE are single points on those structures. optB88-vdW is close kin to rev-vdW-DF2, so their agreement shows little, and RPBE has no dispersion, so it binds large fragments too weakly. A star marks what is adsorbed. Each fragment is alone in its cell on a clean face, where a film that grows is crowded and rough. Energies are electronic, with no zero-point energy unless they say so. The slab is Ir48Si48, with its lowest 48 atoms held, in a cell of 1.57 nm² by 25 Å, with a dipole correction. Its k-mesh is 2×2 shifted for structures and 2×2 shifted for energies, which are extrapolated from a Gaussian smearing of 0.2 eV. Each energy had a search for lower electronic states. rev-vdW-DF2's also tested for a magnet, and the other methods have spin only where it found one. Free molecules and solids were relaxed in rev-vdW-DF2 too, in cells and meshes of their own, and each method has one cutoff for them and the slab. Atoms count as bonded within 1.22 times the sum of their covalent radii plus 0.1 Å, and hollows of different stacking aren't told apart. Wavenumbers are with the slab held still, so by the reduced mass the stretch of a bond to one of its atoms is too low, by up to about half where that atom is much the lighter.", "search": "The learned potential PET-MAD relaxed 112 starts, which were made by docking it at random sites. It then tried 96 changes to the lowest. Another learned potential relaxed 144 more starts. DFT relaxed 4 of the proposed structures.", "known_errors": ["Against 9 binding energies of H, O and small molecules on Ru, Rh and Ir, derived from measurements, the mean absolute error was 0.33 eV (29% of the mean size) in rev-vdW-DF2, 0.49 (43%) in r²SCAN+rVV10, 0.33 (29%) in optB88-vdW and 0.29 (25%) in RPBE. In rev-vdW-DF2, all of them were too strong. RPBE's error is mostly that of NH₃ and two alkanes, which it binds too weakly or not at all. In rev-vdW-DF2, 7 differences between them of over 0.2 eV (0.61 on average) were 25% off, and 100% had the right sign. So rev-vdW-DF2 missed our pass mark (0.2 eV and 25%, with differences under 50% off and 85% right in sign). Trends between faces are barely tested. No measured case had a halogen, a precursor or a large ligand, or was on Mo or a compound.", "A random 75 early fragments were searched again, about three times as hard and from another seed. In rev-vdW-DF2 that found a state over 0.1 eV lower (3% of a mean formation energy) in 6 of them, by at most 0.8 eV. The larger ones among them had had about 50 to 65 starts on PET-MAD, where later ones have 112."], "first_starts_that_became_something_else_on_PET-MAD": {"[CH3][N]1[C]2([CH3])[N]([CH3])[Si]12[Cl]*": 8, "SiN(C(CH3)(NCH3))(CH3)* + Cl*": 6, "CH3CNCH3* + SiClNCH3*": 4, "cyclo[C(CH3)(NCH3)N(CH3)SiCl]*": 4, "others": 9}, "formation_energy_eV": {"reaction": "4 CH4(g) + 2 NH3(g) + SiH4(g) + HCl(g) → SiClN(C(CH3)(NCH3))(CH3)* + 9 H2(g)", "rev-vdW-DF2": 0.05, "r²SCAN+rVV10": 0.23, "optB88-vdW": -0.01, "RPBE": 2.59, "range": "2.60 eV, 361% of their mean size (0.24 eV without RPBE)", "signs": "too near zero to tell"}, "in_rev-vdW-DF2": {"bonded": "N to 1 Si; Si to 2 Ir", "bonds_to_the_slab_Å": {"N5–Si(s)": [1.86], "Si16–Ir(s)": [2.3, 2.32]}, "own_bonds_Å": {"C1–N5": 1.47, "N5–C6": 1.33, "C6–C7": 1.5, "C6–N11": 1.34, "N11–C12": 1.47, "N11–Si16": 1.83, "Si16–Cl17": 2.11}, "bader_charge_e": 0.51, "bader_charges_e": {"C1": 0.31, "N5": -1.4, "C6": 1.05, "C7": 0.02, "N11": -1.4, "C12": 0.32, "Si16": 2.08, "Cl17": -0.75}, "work_function_eV": {"clean": 4.95, "with_it": 3.9}, "d_band_centre_of_the_bonded_atoms_when_clean_eV": -2.11, "largest_move_of_a_slab_atom_Å": 0.23, "poses_and_their_eV_above_it_on_the_structures_mesh": [["N to 1 Si; Si to 2 Ir", 0.0], ["N to 1 Si; Si to 2 Ir", 0.05], ["N to 1 Si; Si to 2 Ir", 0.27], ["N to 1 Si; Si to 2 Ir and 1 Si; Cl to 1 Si", 0.49]], "structure_Å": "C1 0.00 0.00 2.58; H2 -0.32 0.82 1.92; H3 0.17 0.41 3.58; H4 -0.82 -0.74 2.60; N5 1.24 -0.56 2.03; C6 2.06 -1.27 2.81; C7 1.59 -1.87 4.10; H8 2.14 -1.46 4.96; H9 0.52 -1.72 4.25; H10 1.78 -2.95 4.08; N11 3.33 -1.48 2.42; C12 4.16 -2.44 3.16; H13 5.17 -2.44 2.72; H14 3.76 -3.46 3.05; H15 4.24 -2.17 4.22; Si16 4.25 -0.36 1.30; Cl17 5.17 0.81 2.79; Si(s) 1.42 -0.54 0.19; Ir(s) 3.42 0.60 -0.62; Ir(s) 5.49 -1.32 -0.42"}, "run_times": ["a search for a fragment's poses with the learned potential PET-MAD (113 atoms): 2,568 s on 16 vCPUs (Intel Xeon).", "relaxations with a learned potential, and not DFT (113 atoms): 30 s on one shared H100.", "rev-vdW-DF2 relaxation of a slab, 5 runs (96 to 113 atoms): 55 to 1,264 s each on 16 vCPUs (AMD EPYC, Intel Xeon).", "rev-vdW-DF2 single point on a slab, with a search for lower electronic states, 3 runs (96 to 113 atoms): 29 to 301 s each on 16 vCPUs (AMD EPYC).", "r²SCAN+rVV10 single point on a slab, with a search for lower electronic states, 2 runs (96 to 113 atoms): 116 to 435 s each on 16 vCPUs (AMD EPYC, Intel Xeon).", "optB88-vdW single point on a slab, with a search for lower electronic states, 2 runs (96 to 113 atoms): 31 to 129 s each on 16 vCPUs (AMD EPYC, Intel Xeon).", "RPBE single point on a slab, with a search for lower electronic states, 2 runs (96 to 113 atoms): 21 to 49 s each on 16 vCPUs (AMD EPYC, Intel Xeon).", "rev-vdW-DF2 force constants of an adsorbate by finite differences in the DFT code, 3 runs (113 atoms): 965 to 2,477 s each on 16 vCPUs (AMD EPYC, Intel Xeon)."]}